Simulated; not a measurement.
{"material": "amorphous Ga₆₃Al₂₂Zn₁₅ oxide", "family": "amorphous oxide semiconductors", "design": {"base": "Ga", "second": "Zn", "second_percent": 15, "third": "Al", "third_percent": 22, "fourth": null, "fourth_percent": 0}, "nominal_atomic_percent": {"Al": 9.07, "Ga": 25.98, "O": 58.76, "Zn": 6.19}, "method": "One cell of this glass, which learned potentials quenched from the melt and DFT then relaxed. One cell's values scatter about the glass's. Springs kept the hot anions from pairing. So fast a quench leaves more disorder than a real glass has, and the composition may really crystallise or unmix. VASP then calculated the cells in r²SCAN+rVV10 at one k-point, without spin. A cell counts as relaxed if no force is over 0.15 eV/Å. A learned potential proposes how the ions follow a strain or a field, and directions in which it slides are pinned. That can leave one cell's modulus a fifth too high. The moduli are Voigt's averages, an upper bound. Neighbours are counted within 1.32 times the cation's usual distance to its three nearest anions, and their means are over the cations. The mean bond length averages each kind of bond's median. The formation energy is from the elements' crystals and molecules, whose runs had their own cutoff and k-meshes, with no correction. The electrons' responses are plain r²SCAN's. The spectrum is of independent electrons on a finer mesh, with the empty bands raised by HSE06's shift. Tauc's line is fitted where α is 30,000 to 200,000 per cm, and no gap is given where it ends well below the cells' lowest transitions. The index is at 633 nm, from ε∞ in a finite field, with that spectrum's dispersion.", "check_against_measurements": {"summary": "Against measurements on dense films and bulk glasses of oxides and oxynitrides, this method's mean error, and its root-mean-square error in a change, were: density 1% low and 5% (45 cases); Young's modulus 18% low and 21% (29 cases); index 1% high and 3% (34 cases); dielectric constant κ 3% low and 37% (76 cases); Tauc gap 13% low and 23% (31 cases, and 1 with no value). Over amorphous materials of all sorts, they were 1% high and 2% for 50 bond lengths, and 1% high and 13% for 53 coordination numbers. No formation energy or thermal conductivity was compared.", "properties": {"density": {"bar": "met", "least_change_taken_as_resolved": "12%"}, "Young's modulus": {"bar": "missed, with an error in a change of 21% (23% among films), against a bar of 11% and 64% for predicting no change", "least_change_taken_as_resolved": "26%"}, "refractive index": {"bar": "missed, with an error in a change of 4.1% among films, against a bar of 3.5% and 19% for predicting no change", "least_change_taken_as_resolved": "7%"}, "dielectric constant κ": {"bar": "missed, with an error in a change of 37% (45% among films), against a bar of 15% and 90% for predicting no change", "least_change_taken_as_resolved": "57%"}, "mean bond length": {"bar": "missed, with an error in a change of 2.7% among films, against a bar of 2% and 22% for predicting no change", "least_change_taken_as_resolved": "4%"}, "mean coordination number": {"bar": "missed, with an error in a change of 13% (15% among films), against a bar of 10% and 69% for predicting no change", "least_change_taken_as_resolved": "17%"}}}, "atoms_in_the_cell": {"Al": 9, "Ga": 25, "O": 57, "Zn": 6}, "density_g_per_cm3": 4.767, "youngs_modulus_gpa": 108.152, "mean_coordination": 4.425, "mean_bond_length_angstrom": 1.877, "formation_energy_ev_per_atom": -2.232, "bulk_modulus_gpa": 78.168, "shear_modulus_gpa": 42.599, "failures": [], "structure_from_the_learned_potential": {"cubic_cell_side_angstrom": 10.501, "positions_angstrom": {"Al": [[3.728, 3.329, 7.784], [6.955, 9.179, 5.79], [0.645, 6.884, 8.815], [7.615, 7.828, 3.539], [1.235, 3.639, 9.588], [6.23, 5.32, 10.411], [6.408, 7.105, 7.718], [0.37, 10.367, 7.928], [1.191, 7.973, 5.713]], "Ga": [[5.468, 1.434, 5.875], [2.031, 1.114, 2.856], [10.07, 6.512, 3.241], [4.958, 7.36, 1.688], [1.316, 4.078, 2.206], [7.007, 5.543, 5.05], [8.905, 8.615, 8.651], [6.455, 3.328, 3.319], [1.353, 2.631, 5.767], [3.867, 5.485, 4.002], [9.697, 1.354, 10.319], [8.301, 7.218, 0.501], [10.41, 9.381, 1.819], [9.804, 10.166, 4.83], [4.484, 7.999, 5.288], [6.234, 9.608, 0.189], [3.203, 5.634, 10.039], [6.734, 3.872, 7.797], [2.339, 8.6, 3.213], [8.896, 2.851, 5.742], [4.554, 9.88, 8.034], [6.767, 2.098, 0.799], [2.438, 5.488, 7.069], [5.123, 0.176, 3.142], [7.512, 0.917, 8.175]], "O": [[2.714, 8.8, 5.237], [9.282, 7.886, 2.125], [0.977, 7.31, 4.074], [2.904, 4.287, 3.083], [5.639, 4.994, 3.822], [3.006, 9.942, 8.963], [2.402, 1.69, 4.561], [0.68, 2.427, 2.566], [1.558, 8.647, 1.489], [6.663, 7.859, 2.078], [3.837, 5.065, 8.372], [2.212, 4.31, 0.496], [0.66, 0.719, 9.507], [7.978, 2.842, 2.111], [6.393, 6.721, 9.382], [8.467, 6.349, 4.098], [5.98, 0.005, 9.041], [4.662, 5.764, 0.724], [2.911, 1.587, 1.268], [6.387, 7.409, 4.966], [3.648, 6.259, 5.646], [1.071, 1.085, 6.811], [2.171, 7.063, 9.769], [5.602, 3.272, 1.596], [0.134, 9.282, 6.164], [9.428, 6.854, 9.513], [10.395, 5.169, 2.108], [6.863, 0.358, 6.473], [2.625, 2.679, 8.961], [7.661, 5.547, 0.94], [5.295, 2.904, 7.074], [4.09, 0.604, 6.738], [6.131, 0.42, 1.552], [5.465, 9.602, 4.648], [5.543, 1.798, 4.058], [3.357, 10.175, 2.972], [7.703, 8.235, 7.238], [3.821, 7.286, 3.171], [8.069, 2.648, 7.415], [9.068, 10.47, 8.13], [6.325, 3.806, 9.566], [4.635, 8.701, 0.496], [7.534, 3.727, 4.843], [10.217, 3.165, 10.379], [0.304, 8.694, 8.644], [8.232, 9.207, 4.479], [9.147, 1.338, 4.698], [2.687, 3.766, 6.409], [7.876, 1.539, 9.97], [9.511, 0.384, 1.393], [1.253, 6.871, 7.016], [1.075, 5.048, 8.59], [7.912, 8.894, 10.296], [0.633, 10.083, 3.455], [10.452, 3.733, 5.605], [6.749, 5.515, 6.918], [5.099, 8.288, 7.124]], "Zn": [[2.531, 1.016, 9.983], [9.407, 1.764, 2.835], [2.711, 8.77, 10.427], [3.751, 3.271, 1.492], [9.03, 4.222, 0.997], [2.5, 0.175, 5.766]]}}, "structure_relaxed_by_dft": {"cubic_cell_side_angstrom": 10.465, "positions_angstrom": {"Al": [[3.761, 3.304, 7.737], [6.942, 9.147, 5.761], [0.63, 6.832, 8.795], [7.625, 7.818, 3.483], [1.242, 3.565, 9.535], [6.177, 5.241, 10.457], [6.377, 7.087, 7.76], [0.402, 10.331, 7.906], [1.179, 7.94, 5.716]], "Ga": [[5.468, 1.428, 5.826], [2.034, 1.077, 2.829], [10.03, 6.46, 3.237], [4.905, 7.358, 1.679], [1.296, 4.031, 2.183], [6.971, 5.553, 5.051], [8.886, 8.596, 8.63], [6.445, 3.352, 3.293], [1.374, 2.64, 5.706], [3.834, 5.46, 3.999], [9.66, 1.317, 10.251], [8.195, 7.168, 0.467], [10.342, 9.32, 1.811], [9.785, 10.15, 4.838], [4.47, 7.973, 5.279], [6.2, 9.598, 0.192], [3.179, 5.581, 10.003], [6.745, 3.875, 7.783], [2.301, 8.552, 3.21], [8.895, 2.882, 5.711], [4.53, 9.85, 8.003], [6.717, 2.134, 0.759], [2.443, 5.467, 7.049], [5.099, 0.185, 3.123], [7.496, 0.939, 8.141]], "O": [[2.696, 8.77, 5.247], [9.202, 7.839, 2.14], [0.967, 7.274, 4.079], [2.869, 4.259, 3.087], [5.612, 5.003, 3.81], [2.942, 9.885, 8.874], [2.436, 1.681, 4.521], [0.674, 2.368, 2.525], [1.522, 8.58, 1.476], [6.615, 7.864, 2.053], [3.862, 5.039, 8.342], [2.2, 4.245, 0.486], [0.71, 0.763, 9.459], [7.94, 2.836, 2.094], [6.422, 6.664, 9.43], [8.43, 6.333, 4.103], [5.937, 0.046, 9.014], [4.615, 5.748, 0.745], [2.956, 1.558, 1.263], [6.363, 7.423, 4.935], [3.632, 6.241, 5.646], [1.035, 1.09, 6.742], [2.141, 7.007, 9.754], [5.585, 3.356, 1.555], [0.12, 9.239, 6.185], [9.387, 6.803, 9.482], [10.362, 5.151, 2.068], [6.867, 0.362, 6.451], [2.67, 2.651, 8.92], [7.612, 5.493, 1.005], [5.328, 2.901, 7.031], [4.078, 0.646, 6.732], [6.1, 0.454, 1.535], [5.428, 9.617, 4.672], [5.524, 1.82, 4.01], [3.344, 10.1, 2.944], [7.655, 8.222, 7.236], [3.792, 7.262, 3.179], [8.108, 2.674, 7.406], [9.067, 10.463, 8.149], [6.288, 3.76, 9.55], [4.589, 8.685, 0.458], [7.504, 3.734, 4.84], [10.178, 3.139, 10.325], [0.323, 8.667, 8.664], [8.216, 9.185, 4.458], [9.12, 1.355, 4.681], [2.717, 3.748, 6.369], [7.844, 1.556, 9.92], [9.456, 0.358, 1.367], [1.235, 6.842, 7.017], [1.085, 4.992, 8.557], [7.879, 8.881, 10.26], [0.639, 10.035, 3.443], [10.453, 3.777, 5.512], [6.726, 5.529, 6.926], [5.059, 8.231, 7.148]], "Zn": [[2.589, 0.994, 9.947], [9.349, 1.738, 2.803], [2.65, 8.736, 10.363], [3.739, 3.267, 1.507], [9.006, 4.2, 0.96], [2.509, 0.18, 5.747]]}}, "run_times": ["melt and quench on the learned potential PET-MAD-S 1.6 (with VASP's single points, to correct its pressure), 6 runs (97 to 102 atoms): 2,167 to 5,171 s each on 16 vCPUs (AMD EPYC, Intel Xeon).", "r²SCAN+rVV10 relaxation in VASP, 6 runs (97 to 102 atoms): 593 to 1,392 s each on 16 vCPUs (AMD EPYC, Intel Xeon).", "r²SCAN response to a field in VASP, 4 runs (97 to 102 atoms): 2,053 to 2,531 s each on 16 vCPUs (AMD EPYC).", "r²SCAN+rVV10 force constants in VASP, 4 runs (97 to 102 atoms): 928 to 1,431 s each on 16 vCPUs (AMD EPYC, Intel Xeon).", "r²SCAN+rVV10 elastic constants in VASP, 6 runs (97 to 102 atoms): 1,405 to 2,162 s each on 16 vCPUs (AMD EPYC, Intel Xeon).", "HSE06 levels in VASP, 4 runs (97 to 102 atoms): 212 to 717 s each on 16 vCPUs (AMD EPYC).", "r²SCAN optical spectrum in VASP, 4 runs (97 to 102 atoms): 1,361 to 2,135 s each on 16 vCPUs (AMD EPYC, Intel Xeon)."]}